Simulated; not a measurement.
{"formula": "K2Sb2TeS3", "space_group": "P1", "property": "refractive index and optical absorption", "method": {"name": "r²SCAN+rVV10 by independent particles, moved to HSE06's gap, without excitons, local fields, phonons or spin–orbit coupling", "program": "dft", "known_error": "In our tests on 54 crystals with direct gaps over 1.2 eV, it missed the refractive index measured below the gap by 3% on average, while Abbe numbers were about a quarter too high, and absorption near the edge was often only half the measured."}, "notes": ["If p, d or f levels of Sb and Te form a band edge, spin–orbit coupling mixes them, which can brighten a weak or forbidden transition, though not one that parity forbids, and can shrink the spread between polarisations.", "The onsets share the error of HSE06's gap. In our tests on 150 semiconductors to which it gave 1 to 4 eV, HSE06 missed the measured gap by 0.3 eV on average, and was up to about 1 eV too narrow in ionic ones.", "Coordinates of k are in the reciprocal axes of the conventional cell.", "The remaining notes are on the crystal's structure and ground state.", "The gap in r²SCAN+rVV10 is typically 20 to 30% too narrow, by our tests."], "caution": "Some of these results are doubtful; see the notes after them.", "structure": {"cell": {"a": 6.319, "b": 6.641, "c": 7.061, "alpha": 113.21, "beta": 107.14, "gamma": 94.88}, "sites": [["K", "1a", 0, 0, 0], ["K", "1a", 0.3003, 0.7039, 0.5009], ["Sb", "1a", 0.5637, 0.4327, 0.9836], ["Sb", "1a", 0.7157, 0.2395, 0.4394], ["Te", "1a", 0.9911, 0.4733, 0.9352], ["S", "1a", 0.3649, 0.2165, 0.5128], ["S", "1a", 0.4987, 0.0694, -0.0129], ["S", "1a", 0.7678, 0.6063, 0.432]], "relaxed_in": "r²SCAN+rVV10", "starting_structure": "a calculated one from the Open Quantum Materials Database"}, "values": {"refractive_index_at_long_wavelengths": 2.63, "electronic_permittivity": 7.03, "refractive_index_at_589_nm": 3.25, "refractive_index_at_589_nm_by_polarisation": {"at 13° from b": 2.38, "at 40° from c": 3.39, "at 22° from a": 3.91}, "birefringence_at_long_wavelengths": 0.672, "birefringence_at_589_nm": 1.53, "abbe_number": null, "onset_of_direct_absorption_at_1_per_μm_eV": 1.83, "onset_above_band_gap_eV": 0.16, "onset_of_direct_absorption_at_10_per_μm_eV": 2.02, "direct_absorption_at_589_nm_per_μm": 15, "efficiency_of_an_ideal_solar_cell_0.5_μm_thick_by_direct_absorption_percent": 23.4}, "ground_state": {"method": "r²SCAN+rVV10", "program": "dft", "energy_above_hull_meV_per_atom": 29, "magnetic_order": "none"}, "notes_on_the_results": {"notes": ["Every transition is moved up by 0.38 eV, which makes the least direct gap 1.83 eV, as in HSE06. The band gap in HSE06 is 1.67 eV, and without phonons nothing is absorbed between the two.", "The transition across r²SCAN+rVV10's least direct gap, at the zone-boundary point k = (0.5, −0.5, 0), is weak: its Kane energy 2|p|²/m is 0.98 eV, as a mean over polarisations. The first transition at that point whose mean Kane energy is 1 eV or more lies 0.26 eV higher.", "Some polarisation reaches 1 per μm at 1.83 eV, and at 2.29 eV all of them do, a spread of 0.45 eV. The first polarisation lies at 5° from a and the last at 46° from b, 85° apart.", "Up to 9 eV, the mean ε₂, smoothed by 0.1 eV, has peaks of 4.5 at 2.1 eV, 8.8 at 3.3 eV, 7.2 at 4.7 eV and 6.1 at 5.9 eV.", "Light of 589 nm lies above the direct gap, so the index there is the real part of a complex one, which we haven't tested and which can change fast with the wavelength. The mean index doesn't rise from 656 nm to 486, where it is 3.34 and 2.93, so it has no Abbe number.", "The mean indices, the absorption, its onsets and the efficiency are from n and k averaged over the three principal polarisations, whose permittivities are the eigenvalues of the complex tensor. The electronic permittivity is the mean of those eigenvalues in the static limit, and so needn't be the mean index squared. At 589 nm the three polarisations have indices of 2.40, 3.39 and 3.96, and coefficients 4πk/λ of 0.63, 1.1 and 43 per μm. The principal polarisations aren't all linear here, so their indices differ from those of linear ones, which give the birefringence. The onsets that are given for single polarisations are for linear ones, which needn't be these. Where the polarisations differ much, a real film or powder can be far from their mean, depending on its grains' size and orientation.", "Sunlight (AM1.5G) offers 23.4 mA/cm² above the band gap of 1.67 eV, of which a film 500 nm thick on a mirror, with no reflection at its front, absorbs 18.6 by direct transitions. With only the radiative loss of a perfect absorber with that gap, a film's efficiency would be 23.4%.", "Spin–orbit coupling, which is left out, narrows the least direct gap by 0.12 eV, and may move the onsets by as much."]}, "run_times": {"this_property": ["HSE06 single point with band energies (8 atoms, 64 k-points, bands at 4 k-points): 34 s on 16 vCPUs (Intel Xeon).", "r²SCAN+rVV10 single point with independent-particle optics (8 atoms, 80 k-points, 86 bands, k·p interpolation between the k-points): 58 s on 4 vCPUs (Intel Xeon).", "r²SCAN+rVV10 single point with independent-particle optics (8 atoms, 80 k-points, 1 k-point for the optics, 14 empty bands): 43 s on 4 vCPUs (Intel Xeon).", "Together these used 16 vCPU-minutes."]}}